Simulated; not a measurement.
{"formula": "K2MoI4O14", "space_group": "C2/c", "property": "effective masses", "method": {"name": "r²SCAN without spin–orbit coupling or phonons, as the bare bands' conductivity masses, averaged over each edge's carriers at 300 K", "program": "The DFT code and BoltzTraP2 26.3.1", "known_error": "We have no test on bands as narrow as its holes', whose masses depend strongly on the functional, and whose real carriers often hop as small polarons, while in our tests the electrons' masses of 12 semiconductors were 8% off HSE06's."}, "notes": ["A carrier's mass is the harmonic mean over directions.", "The distance to the next band is the least at one k-point, among the states within 0.1 eV of the edge.", "Spin–orbit coupling on its heavy atoms can change the masses markedly.", "Coordinates of k are in the reciprocal axes of the conventional cell.", "The remaining notes are on the crystal's structure and ground state.", "In a wide-gap oxide of Ti, V, Nb, Ta, Mo or W, the gap in r²SCAN is typically 0 to 15% below the measured edge of absorption, by our tests."], "values": {"electron_mass_mₑ": 1.9, "electron_masses_by_direction_mₑ": {"along c": 0.77, "along b": 3.7, "normal to the bc plane": 26}, "electron_density_of_states_mass_mₑ": 3.7, "effective_density_of_conduction_states_at_300_K_per_cm3": 1.8e+20, "conduction_bottom_at": "near k = (0, 0.5, 0)", "distance_to_the_next_conduction_band_eV": 0.05, "hole_mass_mₑ": 5.0, "hole_masses_by_direction_mₑ": {"at 11° from a": 2.5, "at 11° from the normal to the ab plane": 7.2, "along b": 14}, "hole_density_of_states_mass_mₑ": 6.0, "effective_density_of_valence_states_at_300_K_per_cm3": 3.7e+20, "valence_top_at": "zone-boundary point k = (1, 0, 0)", "distance_to_the_next_valence_band_eV": 0.0}, "structure": {"cell": {"a": 12.906, "b": 6.155, "c": 17.608, "beta": 102.06}, "sites": [["K", "8f", 0.1841, -0.0039, 0.4639], ["Mo", "4e", 0, 0.8903, 0.25], ["I", "8f", 0.036, 0.4266, 0.5913], ["I", "8f", 0.2142, 0.4756, 0.3207], ["O", "8f", 0.0196, 0.1851, 0.8592], ["O", "8f", 0.0548, 0.3299, 0.9981], ["O", "8f", 0.107, 0.0613, 0.26], ["O", "8f", 0.11, 0.3937, 0.7468], ["O", "8f", 0.1369, 0.391, 0.3905], ["O", "8f", 0.1531, 0.2835, 0.5796], ["O", "8f", 0.2232, 0.2097, 0.1294]], "relaxed_in": "r²SCAN", "starting_structure": "a measured one from the Crystallography Open Database"}, "ground_state": {"method": "r²SCAN", "program": "dft", "energy_above_hull_meV_per_atom": 0, "magnetic_order": "none"}, "run_times": {"this_property": ["r²SCAN single point with band energies, 7 runs (42 atoms, 15 k-points): from 7 s (bands at 1 k-point) to 2.7 min (bands at 320 k-points) on 16 vCPUs (AMD EPYC), summing to 8.8 min.", "BoltzTraP2, band interpolation and Boltzmann transport (42 atoms, 16 bands, 484 irreducible k-points): 31 s on 4 vCPUs (AMD EPYC).", "Together these used 2.4 vCPU-hours."]}}